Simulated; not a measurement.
{"material": "amorphous SiO₂/largely crystalline HfO₂ with an oxide layer of 50% Dy and 50% Ra", "family": "dipole layers between amorphous silica and largely crystalline hafnia", "design": {"dopant": "Dy", "codopant": "Ra", "share": 50}, "added_cations_1e14_per_cm2": {"Dy": 3.63, "Ra": 3.63}, "method": "Learned potentials made this structure. NEP89 quenched the two films, and PET-MAD relaxed them, and then, with every mass set to 25 u, melted the middle of the stack at 5000 K, held it at 3200 K for 4.5 ps, cooled it to 1400 K in 9 ps and then to 100 K, and relaxed it. r²SCAN in our DFT code at 500 eV (PAW, Γ point, dipole correction) then relaxed it for up to 12 steps, towards 0.12 eV/Å. Atoms tagged 0 stayed where the potentials put them, and those tagged 2 moved as one body. The undoped stacks' and crystalline oxides' values were calculated beforehand in our DFT code, with the same PAW files. A threshold shift is the vacuum step of a blank, which is the same stack with a layer of HfO₂, less this stack's. The learned potential is poor for open 4f shells, so it melted Y in place of Dy, and only the DFT relaxation tells the two apart. There Dy is trivalent, with its 4f electrons held in the core, so their levels are left out of the gap.", "check_against_measurements": "This method missed its check: for six elements, differences between mean shifts were 0.32 V off, where 0.25 was allowed and predicting no change gives 0.44. That supports a large change's direction, and not its size. The other quantities are unchecked. Measured with Dy alone, in other stacks: about −0.25 V from a 1 nm cap, of which an unknown share reached the interface (Van Elshocht et al., Journal of Vacuum Science and Technology B 27, 209, 2009). No measured shift was compared for Ra.", "limits": "There is no silicon channel, gate metal or fixed charge, and the layer was put at the interface by hand. The potentials have no explicit long-range electrostatics. PET-MAD's energies favour large dipoles more than r²SCAN's do, so it probably exaggerates differences between layers. The slab's free faces can set its gap. The melt's height is fixed by an assumed volume for each oxide, which the added thickness mostly repeats.", "note": "This is one small glass. Its step scatters from glass to glass by 0.6 to 1.2 V, depending on the layer, so only the mean of many is a prediction. A state's shares are as our DFT code divides it among the atoms, and another division would give other shares.", "caution": "Some of these results are doubtful; see the notes after them.", "zero_of_the_shifts": "The blank only adds HfO₂ to HfO₂, which should shift nothing, yet its vacuum step lies 0.26 ± 0.05 V from that of the stack with no layer, for an unknown cause. So the zero of these shifts is unsure by about that much, and those from the blank were mostly more negative than the measured ones.", "threshold_shift_of_all_cells_V": {"mean": -0.805, "standard_error": 0.084, "cells": 126, "mean_from_the_stack_with_no_layer": -0.534}, "r2SCAN": {"vacuum_step_hafnia_less_silica_eV": 0.244, "slab_gap_eV": 3.64, "highest_filled_state_shares": {"Si": 0.0, "O": 0.96, "Hf": 0.03, "Ra": 0.01, "Dy": 0.0}, "lowest_empty_state_shares": {"Si": 0.19, "O": 0.68, "Hf": 0.03, "Ra": 0.02, "Dy": 0.09}, "threshold_shift_V": -1.64, "largest_force_left_eV_per_angstrom": 0.255, "dopants": {"Dy": {"effective_coordination_number": 4.29, "oxygen_bond_angstrom": 2.173, "share_of_its_oxygens_on_Si": 0.59, "share_of_its_oxygens_on_Hf": 0.47}, "Ra": {"effective_coordination_number": 6.61, "oxygen_bond_angstrom": 2.805, "share_of_its_oxygens_on_Si": 0.27, "share_of_its_oxygens_on_Hf": 0.86}}, "Si_O_Si_bridges": 43, "oxygens_on_one_Si": 10, "O_O_bonds": 0}, "structure_from_the_learned_potentials": {"cell_angstrom": [10.5, 10.5, 30.0], "elements": "Si O O Si O O O O O O O O O O Si O O O O Si O Si O Si O O O Si O O Si O Si Si O O O O O Si O O Si Si Si Si Si O O O O O O Si Si O O O Si Si Si Si O O O O O O Si Si O O O O Hf O O Hf Hf O O Hf O O O O O Hf Hf O O Hf Hf O O Hf O O O O O Hf O O O Hf Hf Hf O O Hf O O O Hf O O O O O O O O Hf O Hf Hf Hf Hf O O O O O O O O Hf Hf Hf Hf O O O Ra O Dy O Ra O Dy Dy O O O Dy Ra O O Ra O O", "tags": "100111110011010010000000101011011001100100010100000110010011110011111001221221222221111112221121211121212221121212221122112211212111221212221111111111111111111111", "positions_angstrom": [[5.734, 4.452, 9.735], [6.033, 1.217, 6.507], [3.886, 8.082, 8.823], [2.366, 4.983, 13.135], [5.004, 2.167, 12.08], [1.659, 5.888, 11.986], [10.222, 10.176, 10.214], [9.641, 5.203, 12.308], [4.447, 2.524, 8.234], [1.002, 2.716, 5.47], [2.772, 3.518, 12.504], [6.47, 2.996, 9.486], [8.086, 0.843, 8.193], [1.53, 8.075, 9.965], [3.244, 1.565, 8.763], [6.092, 9.52, 8.039], [1.301, 4.598, 14.297], [9.304, 9.105, 8.242], [6.905, 5.936, 6.236], [1.547, 9.244, 6.074], [5.449, 5.414, 8.486], [9.769, 4.477, 8.703], [0.288, 3.91, 7.602], [2.596, 6.413, 6.197], [6.498, 0.068, 12.576], [10.462, 9.365, 5.795], [7.734, 10.088, 10.369], [6.982, 0.121, 7.209], [3.55, 5.782, 13.912], [4.4, 4.298, 10.62], [2.14, 1.703, 6.085], [7.648, 2.457, 11.852], [5.146, 5.887, 14.297], [4.805, 9.402, 9.01], [7.857, 9.764, 6.141], [9.082, 3.315, 9.639], [1.256, 9.482, 12.155], [8.753, 5.523, 8.012], [1.642, 5.239, 5.599], [3.808, 2.975, 11.366], [5.622, 3.816, 6.334], [9.032, 7.354, 6.178], [8.516, 5.862, 6.448], [1.469, 9.343, 13.751], [4.952, 2.414, 6.683], [6.635, 9.456, 11.355], [9.152, 8.893, 6.606], [4.192, 6.049, 6.177], [2.104, 0.169, 5.533], [2.278, 7.878, 5.492], [9.487, 4.816, 5.588], [2.993, 2.038, 10.305], [10.078, 7.553, 11.349], [5.515, 5.344, 6.85], [2.284, 7.912, 8.574], [5.225, 9.496, 10.558], [2.138, 6.531, 7.752], [2.01, 1.713, 7.721], [8.862, 10.266, 9.258], [0.467, 8.871, 10.889], [0.146, 5.971, 11.32], [7.715, 3.326, 10.484], [3.814, 0.082, 8.601], [1.738, 9.137, 7.677], [0.116, 5.356, 9.814], [7.029, 8.042, 11.896], [7.096, 4.903, 10.672], [8.452, 5.934, 14.926], [6.429, 1.733, 12.73], [0.465, 4.179, 6.012], [3.65, 2.209, 5.735], [5.59, 7.499, 14.468], [7.207, 10.152, 24.464], [1.96, 3.141, 24.481], [9.12, 8.359, 20.681], [1.96, 10.146, 24.469], [4.403, 6.638, 24.53], [3.994, 8.577, 20.621], [5.832, 3.141, 22.989], [9.647, 3.145, 24.527], [7.207, 3.148, 24.457], [0.587, 10.146, 22.997], [9.649, 6.648, 24.521], [5.411, 3.218, 20.943], [7.937, 6.761, 20.442], [0.069, 1.017, 18.906], [10.24, 8.449, 18.938], [6.323, 6.519, 19.2], [8.764, 4.573, 20.271], [1.959, 6.648, 24.479], [4.403, 3.136, 24.525], [0.589, 3.147, 23.006], [3.925, 4.694, 20.413], [8.153, 2.686, 19.718], [9.972, 4.896, 22.712], [6.403, 10.032, 18.648], [1.996, 8.394, 22.517], [0.03, 6.8, 20.947], [10.021, 5.025, 18.858], [5.425, 1.226, 18.787], [7.244, 8.395, 22.512], [0.803, 6.572, 19.074], [9.97, 8.397, 22.706], [10.345, 3.124, 20.916], [1.999, 4.898, 22.524], [8.502, 8.396, 24.094], [3.251, 1.388, 24.102], [9.389, 1.396, 20.495], [2.245, 5.369, 19.595], [7.245, 4.904, 22.508], [4.429, 1.502, 20.448], [4.402, 10.138, 24.528], [7.386, 4.92, 18.812], [9.648, 10.146, 24.52], [8.498, 1.396, 24.091], [7.242, 1.397, 22.506], [2.976, 10.422, 20.27], [7.887, 8.721, 15.105], [9.971, 1.399, 22.707], [4.716, 1.389, 22.706], [5.433, 10.076, 20.899], [0.052, 10.048, 20.98], [4.721, 4.892, 22.714], [3.251, 8.388, 24.103], [5.014, 6.676, 20.914], [7.126, 7.063, 15.822], [8.499, 4.896, 24.094], [1.307, 9.88, 19.319], [5.833, 10.142, 22.995], [4.761, 5.298, 18.739], [3.106, 2.868, 19.906], [2.364, 8.056, 19.448], [1.995, 1.401, 22.518], [4.719, 8.39, 22.712], [7.111, 7.685, 17.703], [7.209, 6.647, 24.473], [9.847, 2.501, 15.992], [0.59, 6.647, 23.002], [5.838, 6.642, 23.0], [3.254, 4.889, 24.108], [2.887, 0.216, 15.85], [1.001, 6.503, 17.015], [0.869, 0.192, 14.493], [5.077, 8.427, 18.936], [1.314, 3.211, 18.047], [0.76, 8.042, 14.372], [0.703, 2.412, 14.495], [4.656, 10.068, 16.367], [7.238, 3.066, 16.938], [1.859, 9.982, 17.348], [7.715, 6.18, 12.57], [0.078, 6.201, 15.109], [2.47, 2.114, 15.711], [7.231, 0.207, 16.969], [3.016, 9.459, 14.246], [6.276, 10.132, 14.963], [9.678, 9.999, 16.571], [8.068, 10.003, 19.841], [5.57, 5.512, 15.847], [3.499, 7.321, 16.86], [6.019, 5.093, 13.241], [6.543, 1.808, 14.318]]}, "structure_after_r2SCAN": {"cell_angstrom": [10.5, 10.5, 30.0], "elements": "Si O O Si O O O O O O O O O O Si O O O O Si O Si O Si O O O Si O O Si O Si Si O O O O O Si O O Si Si Si Si Si O O O O O O Si Si O O O Si Si Si Si O O O O O O Si Si O O O O Hf O O Hf Hf O O Hf O O O O O Hf Hf O O Hf Hf O O Hf O O O O O Hf O O O Hf Hf Hf O O Hf O O O Hf O O O O O O O O Hf O Hf Hf Hf Hf O O O O O O O O Hf Hf Hf Hf O O O Ra O Dy O Ra O Dy Dy O O O Dy Ra O O Ra O O", "tags": "100111110011010010000000101011011001100100010100000110010011110011111001221221222221111112221121211121212221121212221122112211212111221212221111111111111111111111", "positions_angstrom": [[5.693, 4.454, 9.742], [6.033, 1.217, 6.507], [3.886, 8.082, 8.823], [2.118, 5.109, 13.038], [4.874, 2.237, 12.049], [1.468, 6.006, 11.869], [10.241, 10.252, 10.168], [9.425, 5.326, 12.235], [4.447, 2.524, 8.234], [1.002, 2.716, 5.47], [2.642, 3.652, 12.427], [6.445, 3.004, 9.512], [8.086, 0.843, 8.193], [1.542, 8.139, 9.954], [3.244, 1.565, 8.763], [6.092, 9.52, 8.039], [1.035, 4.668, 14.128], [9.304, 9.105, 8.242], [6.905, 5.936, 6.236], [1.547, 9.244, 6.074], [5.449, 5.414, 8.486], [9.769, 4.477, 8.703], [0.288, 3.91, 7.602], [2.596, 6.413, 6.197], [6.393, 0.16, 12.553], [10.462, 9.365, 5.795], [7.745, 10.128, 10.387], [6.982, 0.121, 7.209], [3.172, 6.0, 13.866], [4.308, 4.33, 10.532], [2.14, 1.703, 6.085], [7.528, 2.531, 11.919], [4.759, 6.127, 14.199], [4.805, 9.402, 9.01], [7.857, 9.764, 6.141], [9.037, 3.345, 9.662], [1.14, 9.402, 12.186], [8.753, 5.523, 8.012], [1.642, 5.239, 5.599], [3.7, 3.061, 11.338], [5.622, 3.816, 6.334], [9.032, 7.354, 6.178], [8.516, 5.862, 6.448], [0.962, 9.199, 13.801], [4.952, 2.414, 6.683], [6.619, 9.539, 11.381], [9.152, 8.893, 6.606], [4.192, 6.049, 6.177], [2.104, 0.169, 5.533], [2.278, 7.878, 5.492], [9.487, 4.816, 5.588], [2.925, 2.072, 10.279], [9.928, 7.631, 11.122], [5.515, 5.344, 6.85], [2.284, 7.912, 8.574], [5.231, 9.506, 10.543], [2.138, 6.531, 7.752], [2.01, 1.713, 7.721], [8.861, 10.278, 9.26], [0.423, 8.899, 10.842], [-0.048, 6.06, 11.248], [7.672, 3.369, 10.532], [3.814, 0.082, 8.601], [1.738, 9.137, 7.677], [0.083, 5.372, 9.781], [7.006, 8.155, 11.978], [7.016, 4.931, 10.691], [7.941, 6.092, 14.837], [6.272, 1.799, 12.772], [0.465, 4.179, 6.012], [3.65, 2.209, 5.735], [5.199, 7.7, 14.464], [6.085, 10.212, 24.391], [0.837, 3.201, 24.408], [8.145, 8.447, 20.53], [0.837, 10.205, 24.396], [3.28, 6.698, 24.457], [2.977, 8.64, 20.524], [4.709, 3.201, 22.916], [8.524, 3.205, 24.454], [6.084, 3.208, 24.384], [-0.536, 10.206, 22.924], [8.526, 6.708, 24.448], [4.408, 3.231, 20.869], [6.965, 6.792, 20.42], [-0.947, 1.131, 18.825], [9.277, 8.524, 18.798], [5.396, 6.617, 19.161], [7.843, 4.684, 20.088], [0.836, 6.708, 24.406], [3.28, 3.196, 24.452], [-0.534, 3.207, 22.933], [2.977, 4.739, 20.352], [7.118, 2.807, 19.561], [8.849, 4.956, 22.639], [5.427, 10.05, 18.429], [0.873, 8.453, 22.444], [-0.94, 6.878, 20.831], [9.162, 5.099, 18.756], [4.312, 1.188, 18.693], [6.121, 8.455, 22.439], [-0.09, 6.676, 18.954], [8.848, 8.457, 22.633], [9.276, 3.196, 20.838], [0.876, 4.958, 22.451], [7.379, 8.456, 24.021], [2.129, 1.448, 24.029], [8.319, 1.486, 20.361], [1.382, 5.513, 19.514], [6.123, 4.963, 22.435], [3.377, 1.517, 20.391], [3.28, 10.198, 24.455], [6.561, 5.145, 18.547], [8.526, 10.206, 24.447], [7.376, 1.456, 24.018], [6.12, 1.456, 22.433], [1.914, 10.477, 20.274], [7.336, 8.885, 15.287], [8.848, 1.459, 22.634], [3.593, 1.449, 22.633], [4.367, 10.129, 20.854], [-1.002, 10.12, 20.889], [3.598, 4.952, 22.642], [2.128, 8.448, 24.03], [4.016, 6.707, 20.836], [6.648, 7.179, 15.9], [7.376, 4.956, 24.021], [0.28, 9.969, 19.227], [4.71, 10.202, 22.922], [3.935, 5.238, 18.667], [2.128, 2.942, 19.834], [1.387, 8.178, 19.306], [0.873, 1.46, 22.445], [3.596, 8.45, 22.639], [6.169, 7.875, 17.713], [6.086, 6.707, 24.4], [9.804, 2.74, 15.506], [-0.533, 6.706, 22.93], [4.715, 6.702, 22.927], [2.132, 4.949, 24.035], [2.291, 0.116, 15.94], [0.282, 6.427, 16.923], [0.562, 0.194, 14.392], [4.108, 8.428, 18.907], [0.423, 3.316, 17.94], [-0.043, 8.008, 14.152], [0.77, 2.445, 14.196], [4.043, 9.886, 16.49], [5.433, 3.191, 17.225], [0.999, 10.275, 17.351], [7.455, 6.232, 12.62], [-0.435, 6.084, 14.977], [2.36, 2.029, 15.576], [6.376, 0.417, 16.931], [2.379, 9.043, 14.584], [5.661, 10.152, 14.988], [8.94, 10.791, 16.262], [7.03, 10.061, 19.767], [5.107, 5.636, 15.723], [2.823, 7.195, 16.784], [5.562, 5.395, 13.05], [6.198, 1.84, 14.356]]}, "notes_on_the_results": {"known_limit": "Where our DFT code holds a lanthanide's 4f shell in the core, it uses pslibrary's PAW files with an added f projector. That projector was set by agreement with VASP, so a repeat in VASP isn't wholly independent. "}, "run_times": ["melt and quench of 2 cells with the learned potential PET-MAD, 64 runs (162 atoms): 3,016 to 5,166 s each on 4 vCPUs (AMD EPYC, Intel Xeon).", "r²SCAN relaxation in our DFT code, 126 runs (162 atoms): 286 to 3,027 s each on 16 vCPUs (AMD EPYC, Intel Xeon).", "HSE06 single point in our DFT code, 4 runs (162 atoms): 567 to 840 s each on 16 vCPUs (AMD EPYC)."]}